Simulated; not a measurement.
{"formula": "Ti3O5(SeO3)", "space_group": "P1", "property": "refractive index and optical absorption", "method": {"name": "r²SCAN by independent particles, moved to HSE06's gap, without excitons, local fields, phonons or spin–orbit coupling", "program": "dft", "known_error": "In our tests on 54 crystals with direct gaps over 1.2 eV, it missed the refractive index measured below the gap by 3% on average, while Abbe numbers were about a quarter too high, and absorption near the edge was often only half the measured."}, "notes": ["The onsets share the error of HSE06's gap. In our tests on 25 oxides of early transition metals to which it gave 2 to 4 eV, HSE06 missed the measured gap, mostly an edge of absorption, by 0.4 eV on average, and was usually too wide.", "The remaining notes are on the crystal's structure and ground state.", "The gap in r²SCAN is typically 20 to 30% too narrow, by our tests."], "structure": {"cell": {"a": 5.055, "b": 5.346, "c": 6.257, "alpha": 87.01, "beta": 80.25, "gamma": 69.23}, "sites": [["Ti", "1a", 0, 0, 0], ["Ti", "1a", 0.2084, 0.9429, 0.5255], ["Ti", "1a", 0.452, 0.3411, 0.7239], ["Se", "1a", 0.8209, 0.532, 0.2254], ["O", "1a", 0.0969, 0.9115, 0.2733], ["O", "1a", 0.2359, 0.7142, 0.7924], ["O", "1a", 0.2536, 0.195, 0.9214], ["O", "1a", 0.3489, 0.2095, 0.4984], ["O", "1a", 0.5695, 0.6207, 0.4602], ["O", "1a", 0.687, 0.3396, 0.0953], ["O", "1a", 0.7236, 0.8082, 0.0728], ["O", "1a", 0.8413, 0.1276, 0.7046]], "relaxed_in": "r²SCAN", "starting_structure": "a calculated one from the Alexandria database"}, "values": {"refractive_index_at_long_wavelengths": 2.13, "electronic_permittivity": 4.53, "refractive_index_at_589_nm": 2.2, "refractive_index_at_589_nm_by_polarisation": {"at 39° from a": 2.07, "at 17° from b": 2.25, "at 32° from c": 2.28}, "birefringence_at_long_wavelengths": 0.184, "birefringence_at_589_nm": 0.207, "abbe_number": 21, "onset_of_direct_absorption_at_1_per_μm_eV": 4.21, "onset_above_band_gap_eV": 0.27, "onset_of_direct_absorption_at_10_per_μm_eV": 4.44, "direct_absorption_at_589_nm_per_μm": 0, "efficiency_of_an_ideal_solar_cell_0.5_μm_thick_by_direct_absorption_percent": 0.0}, "ground_state": {"method": "r²SCAN", "program": "dft", "energy_above_hull_meV_per_atom": 102, "magnetic_order": "none"}, "notes_on_the_results": {"notes": ["Every transition is moved up by 1.10 eV, which makes the least direct gap 4.16 eV, as in HSE06. The band gap in HSE06 is 3.94 eV, and without phonons nothing is absorbed between the two.", "The transition across r²SCAN's least direct gap, at Γ, is weak: its Kane energy 2|p|²/m is 0.07 eV, as a mean over polarisations. No transition at that point up to 3.0 eV higher has a mean Kane energy of 1 eV.", "Some polarisation reaches 1 per μm at 4.17 eV, and at 4.30 eV all of them do, a spread of 0.13 eV. The first polarisation lies nearly perpendicular to the ab plane and the last at 26° from a, 86° apart.", "Up to 11 eV, the mean ε₂, smoothed by 0.1 eV, has peaks of 5.4 at 5.9 eV and 5.5 at 7.8 eV."]}, "run_times": {"this_property": ["HSE06 single point with band energies (12 atoms, 60 k-points, bands at 8 k-points): 24 s on 16 vCPUs (AMD EPYC).", "r²SCAN single point with independent-particle optics (12 atoms, 120 k-points, 60-point k-mesh for the optics, 100 bands, k·p interpolation between the k-points): 64 s on 4 vCPUs (AMD EPYC).", "r²SCAN single point with independent-particle optics (12 atoms, 120 k-points, 1 k-point for the optics, 34 empty bands): 47 s on 4 vCPUs (AMD EPYC).", "Together these used 14 vCPU-minutes."]}}